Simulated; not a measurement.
{"formula": "TiNb3N4", "space_group": "Pm-3m", "property": "electric field gradients and quadrupole couplings", "method": {"name": "r²SCAN", "program": "dft", "known_error": "In our tests on 74 crystals, 83 quadrupole couplings of various elements lay typically 10% from the measured ones, and within 25% four times in five, though small ones can be far off."}, "notes": ["The gradients are for atoms at rest. Vzz is the tensor's principal value of largest size. A coupling is the size of eQVzz/h, for the isotope's tabulated quadrupole moment Q (Stone, IAEA, INDC(NDS)-0833, 2021). A site's number counts its element's sites in the structure's order."], "structure": {"cell": {"a": 4.373}, "sites": [["Ti", "1a", 0, 0, 0], ["Nb", "3c", 0, 0.5, 0.5], ["N", "1b", 0.5, 0.5, 0.5], ["N", "3d", 0.5, 0, 0]], "relaxed_in": "r²SCAN", "starting_structure": "an ordered model of a disordered alloy, made by putting other elements into a structure from the Materials Project or the Crystallography Open Database and relaxing it with the learned potential PET-OMat"}, "values": {"sites": {"Ti": {"Vzz_1e21_V_per_m2": 0.0}, "Nb": {"Vzz_1e21_V_per_m2": 0.76, "asymmetry": 0.0, "Vzz_axis": "along ⟨100⟩ (towards a neighbouring N)", "isotope": "93Nb", "quadrupole_coupling_size_MHz": 5.85, "highest_NQR_line_MHz": 0.974}, "N1": {"Vzz_1e21_V_per_m2": 0.0}, "N2": {"Vzz_1e21_V_per_m2": 0.45, "asymmetry": 0.0, "isotope": "14N", "quadrupole_coupling_size_MHz": 0.223, "highest_NQR_line_MHz": 0.167}}}, "ground_state": {"method": "r²SCAN", "program": "dft", "energy_above_hull_meV_per_atom": 178, "magnetic_order": "none"}, "notes_on_the_results": {"notes": ["Among the atoms of Nb, Vzz lies along 3 different directions.", "By Löwdin's projections, Nb's d orbitals hold 3.89 electrons, and dxy + dx²−y² − (dxz + dyz)/2 − dz² is 0.00, with z along the axis of Vzz. These counts move charge from anions to cations, so they compare only between sites with like neighbours, and to about 0.03 electron. A positive imbalance makes Vzz more positive, but uneven p orbitals, which aren't counted, often outweigh it.", "At N2, a coarser mesh of k-points may change the gradient by up to a quarter, or by 0.04 × 10²¹ V/m² where it is small."]}, "run_times": {"this_property": ["r²SCAN single point with electric field gradients, 2 runs (8 atoms): 7 s (2,916 k-points) and 11 s (4,394 k-points) on 4 vCPUs (AMD EPYC).", "r²SCAN single point (8 atoms, 11×11×11 k-mesh): 5 s on 4 vCPUs (AMD EPYC).", "Together these used 92 vCPU-seconds."]}}